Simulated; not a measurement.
{"step": "HCOOH* → HCOO* + H*", "face": "Mo(111)", "about": "Part of a network of reactions for the thermal atomic layer deposition of Mo on itself. The slab was cut from the crystal at rev-vdW-DF2's lattice (a = 3.149 Å), and is 9.7 Å thick, with its lowest 50% of atoms held. In rev-vdW-DF2 its surface energy is 8% above that of the lowest face that was tried, (110). In rev-vdW-DF2's tests of this slab with Cl, CO and an adatom, a finer k-mesh than the energies' moved an energy of adsorption by up to 0.03 eV (1.5%), a wider cell (where the site was the same) by 0.010 eV (0.6%), and more held layers by 0.06 eV (3.7%), where the percentages are of those energies' mean size.", "method": "Plane-wave PAW DFT in our DFT code. rev-vdW-DF2 made the structures and vibrations, from starts that learned potentials proposed, and r²SCAN+rVV10, optB88-vdW and RPBE are single points on those structures. optB88-vdW is close kin to rev-vdW-DF2, so their agreement shows little, and RPBE has no dispersion, so it binds large fragments too weakly. A star marks what is adsorbed. Each fragment is alone in its cell on a clean face, where a film that grows is crowded and rough. Energies are electronic, with no zero-point energy unless they say so. The slab is Mo84, with its lowest 42 atoms held, in a cell of 1.20 nm² by 27.5 Å, with a dipole correction. Its k-mesh is 2×2 shifted for structures and 3×3 shifted for energies, which are extrapolated from a Gaussian smearing of 0.2 eV. Each energy had a search for lower electronic states. rev-vdW-DF2's also tested for a magnet, and the other methods have spin only where it found one. Wavenumbers are with the slab held still, so by the reduced mass the stretch of a bond to one of its atoms is too low, by up to about half where that atom is much the lighter. Reactants and products are each at their lowest found, and apart, from runs that aren't among those timed here. Free molecules and solids were relaxed in rev-vdW-DF2 too, in cells and meshes of their own, and each method has one cutoff for them and the slab. Atoms count as bonded within 1.22 times the sum of their covalent radii plus 0.1 Å, and hollows of different stacking aren't told apart.", "search": "The learned potential PET-MAD began 18 scans and 40 guesses with the bonds half made, and refined the lowest, which it also tried at 24 other places. Another learned potential climbed from 32 copies of the lowest tops. DFT tried 3 of the lowest paths, and a lower one may exist. Moves between sites and conformers are taken to be faster than the step. One calculator jumped between all these structures, which is the likely cause of any warning on its trajectory's energy.", "known_errors": ["Against 15 barriers of small molecules on Ru, Rh, Ir and NiAl, derived from measurements (three are those of functionals that match molecular beams, one of them RPBE), the mean absolute error was 0.41 eV (46% of the mean size) in rev-vdW-DF2, 0.50 (55%) in r²SCAN+rVV10, 0.35 (39%) in optB88-vdW and 0.16 (18%) in RPBE. On average rev-vdW-DF2 put the 7 from the gas 0.56 eV (77%) too low, the 5 splittings on the surface 0.29 eV (31%) too low and the 3 recombinations 0.28 eV (22%) too high. In rev-vdW-DF2, 29 differences between them of over 0.2 eV (0.87 on average) were 58% off, and 86% had the right sign. So rev-vdW-DF2 missed our pass mark (0.2 eV and 25%, with differences under 50% off and 85% right in sign). RPBE met it. Trends between faces are barely tested. No measured case had a halogen, a precursor or a large ligand, or was on Mo or a silicide.", "A random 162 steps were searched again on PET-MAD alone, about three times as hard and from another seed. In rev-vdW-DF2 its top was over 0.1 eV lower (about 14% of a typical barrier) in 24, and that much higher in 11. Only 10 of the lower ones were converged saddles that lead to the products, and those were at most 0.5 eV lower.", "As a test of the program alone, VASP made r²SCAN+rVV10 single points on the same structures for 1099 steps of smaller fragments without spin. Its barriers differed from our DFT code's by a mean 0.004 eV (0.6% of their mean size), and by at most 0.03."], "outcome": "The top is a saddle that was converged on DFT's forces, with a negative curvature along its mode. DFT relaxations from its two sides gave the structures before and after it. Those could stop at 0.05 eV/Å, so either may be a shelf and no true minimum.", "top_above_the_reactants_eV": {"rev-vdW-DF2": 0.5, "r²SCAN+rVV10": 0.52, "optB88-vdW": 0.6, "RPBE": 0.61, "range": "0.11 eV, 20% of their mean size (0.10 eV without RPBE)"}, "top_above_the_free_molecule_eV": {"rev-vdW-DF2": -1.22, "r²SCAN+rVV10": -1.45, "optB88-vdW": -1.17, "RPBE": -0.29, "range": "1.16 eV, 112% of their mean size (0.28 eV without RPBE)", "signs": "agree"}, "reaction_energy_eV": {"rev-vdW-DF2": -1.06, "r²SCAN+rVV10": -1.19, "optB88-vdW": -1.1, "RPBE": -1.08, "range": "0.13 eV, 12% of their mean size (0.13 eV without RPBE)", "signs": "agree"}, "rates": {"about": "By transition-state theory, at kT/h over the highest in free energy of the top and the two sides, with no tunnelling, diffusion or count of equivalent paths. Where two fragments meet, a constant is per site, and is to be multiplied by both coverages. The adsorbate's atoms vibrate harmonically on a rigid slab, with imaginary modes and those under 50 cm⁻¹ raised to that, which understates the entropy of what is loosely bound.", "°C": [200, 300, 400], "forward": {"rev-vdW-DF2_zero_point_change_to_the_top_eV": -0.18, "rev-vdW-DF2_prefactor_over_the_top_at_300_°C_per_s": "3.0e+12", "log10_rate_constant_per_s": {"rev-vdW-DF2": [9.0, 9.6, 10.1], "r²SCAN+rVV10": [8.8, 9.5, 9.9], "optB88-vdW": [7.9, 8.8, 9.4], "RPBE": [7.8, 8.7, 9.3], "range": [1.2, 0.9, 0.8], "range_without_RPBE": [1.1, 0.8, 0.7]}}, "backward": {"rev-vdW-DF2_zero_point_change_to_the_top_eV": -0.09, "rev-vdW-DF2_prefactor_over_the_top_at_300_°C_per_s": "2.2e+12", "log10_rate_constant_per_s": {"rev-vdW-DF2": [-3.3, -0.6, 1.4], "r²SCAN+rVV10": [-4.9, -1.9, 0.3], "optB88-vdW": [-4.8, -1.8, 0.4], "RPBE": [-4.7, -1.7, 0.4], "range": [1.6, 1.3, 1.1], "range_without_RPBE": [1.6, 1.3, 1.1]}}, "from_the_gas": {"about": "Of an ideal gas that is trapped at every collision, and then either leaves or takes this step, on 15 sites a nm².", "collisions_per_site_and_s_at_10_Pa": [12000.0, 11000.0, 10000.0], "log10_chance_per_collision": {"rev-vdW-DF2": [0.0, 0.0, 0.0], "r²SCAN+rVV10": [0.0, 0.0, 0.0], "optB88-vdW": [0.0, 0.0, 0.0], "RPBE": [-0.2, -0.7, -1.2], "range": [0.2, 0.7, 1.2], "range_without_RPBE": [0.0, 0.0, 0.0]}}}, "in_rev-vdW-DF2": {"apart": {"HCOOH*": "O to 1 Mo (×2); C to 2 Mo", "H*": "H to 2 Mo", "HCOO*": "O to 2 Mo; O to 1 Mo"}, "along_the_path": {"before": {"eV_against_the_top_on_the_structures_mesh": -0.34, "parting_O4–H5_Å": 1.0, "bonded": "O to 2 Mo; C to 2 Mo; O to 1 Mo"}, "top": {"eV_against_the_top_on_the_structures_mesh": 0.0, "parting_O4–H5_Å": 1.3, "bonded": "O to 2 Mo; C to 2 Mo; O to 1 Mo; H to 1 Mo"}, "after": {"eV_against_the_top_on_the_structures_mesh": -1.24, "parting_O4–H5_Å": 2.83, "bonded": "O to 2 Mo; C to 2 Mo; O to 1 Mo; H to 3 Mo"}}, "at_the_top": {"bonds_to_the_slab_Å": {"O1–Mo(s)": [2.12, 2.17], "C2–Mo(s)": [2.34, 2.4], "O4–Mo(s)": [2.23], "H5–Mo(s)": [2.13]}, "own_bonds_Å": {"O1–C2": 1.37, "C2–H3": 1.1, "C2–O4": 1.37}, "bader_charge_e": -1.14, "bader_charges_e": {"O1": -1.11, "C2": 0.82, "H3": 0.06, "O4": -1.03, "H5": 0.13}, "work_function_eV": {"clean": 4.27, "with_it": 4.3}, "d_band_centre_of_the_bonded_atoms_when_clean_eV": -0.13, "largest_move_of_a_slab_atom_Å": 0.11, "wavenumbers_cm-1": "1344i 134 171 224 299 367 436 541 732 791 892 1065 1092 1305 2963", "structure_Å": "O1 0.00 0.00 1.35; C2 0.48 1.26 1.62; H3 -0.12 1.77 2.39; O4 1.82 1.45 1.81; H5 2.50 1.12 0.75; Mo(s) -0.33 0.86 -0.61; Mo(s) 0.55 -1.60 0.07; Mo(s) 1.37 2.81 0.10"}}, "notes": ["No barrier was sought between the gas and its adsorbed state."], "run_times": ["a search for a fragment's poses with the learned potential PET-MAD (89 atoms): 420 s on 16 vCPUs (AMD EPYC).", "a search for a step's saddles with the learned potential PET-MAD (89 atoms): 951 s on 16 vCPUs (AMD EPYC).", "rev-vdW-DF2 search for a saddle and its ends in our DFT code, with the learned potential PET-MAD choosing the steps (89 atoms): 1,102 s on 16 vCPUs (AMD EPYC).", "rev-vdW-DF2 relaxation of a slab in our DFT code (84 atoms): 71 s on 16 vCPUs (Intel Xeon).", "rev-vdW-DF2 single point on a slab in our DFT code, with a search for lower electronic states, 3 runs (84 to 89 atoms): 73 to 1,023 s each on 16 vCPUs (AMD EPYC, Intel Xeon).", "r²SCAN+rVV10 single point on a slab in our DFT code, with a search for lower electronic states, 2 runs (84 to 89 atoms): 220 to 224 s each on 16 vCPUs (AMD EPYC).", "optB88-vdW single point on a slab in our DFT code, with a search for lower electronic states, 2 runs (84 to 89 atoms): 70 to 126 s each on 16 vCPUs (AMD EPYC).", "RPBE single point on a slab in our DFT code, with a search for lower electronic states, 2 runs (84 to 89 atoms): 80 to 209 s each on 16 vCPUs (AMD EPYC).", "searches for saddles and their ends with a learned potential, and not DFT (89 atoms): 19 s on one shared H100.", "rev-vdW-DF2 force constants of an adsorbate by finite differences in our DFT code (89 atoms): 2,202 s on 16 vCPUs (Intel Xeon)."]}